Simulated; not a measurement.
{"series": "3 layers of MoS₂, stacked as AbA BcB CaC", "what_changes": "the density of added electrons", "about": "These values are gathered from the members' own records, and the series may have further members that aren't given here. A pair of members is compared in the methods that have both. The methods disagree on it if two put it in opposite orders, each by more than any stated margin, and it's otherwise too close to tell if one is within that margin. Signs are counted likewise. A percentage is null where the mean size is within the margin. Agreement between methods doesn't show that they're right.", "quantities": [{"quantity": "the potential's step in the stack, in mV", "methods_and_checks": ["Plane-wave PAW DFT in VASP, for free-standing layers with static nuclei, each in its method's own structure. Each layer's type of structure is assumed, and it may never have been made in that form. A stacking's letters are its planes' sites from the bottom, with capitals for the anions and a space between layers. A step is the electrostatic potential in the vacuum above less that below. With carriers, r²SCAN+rVV10's steps are 38% off those measured in bilayers over one gate, and mostly too high. The atoms are held."], "members": [{"member": "−3×10¹³ electrons/cm²", "r²SCAN+rVV10": -54.2, "rev-vdW-DF2": -70.0, "rev-vdW-DF2 with spin–orbit coupling": -70.0, "LDA": -110.3}, {"member": "−1×10¹³ electrons/cm²", "r²SCAN+rVV10": -88.3, "rev-vdW-DF2": -105.0, "rev-vdW-DF2 with spin–orbit coupling": -104.9, "LDA": -147.1}, {"member": "−0.3×10¹³ electrons/cm²", "r²SCAN+rVV10": -103.4, "rev-vdW-DF2": -119.7, "rev-vdW-DF2 with spin–orbit coupling": -119.6, "LDA": -161.6}, {"member": "0×10¹³ electrons/cm²", "r²SCAN+rVV10": -110.3, "rev-vdW-DF2": -126.3, "rev-vdW-DF2 with spin–orbit coupling": -126.2, "LDA": -168.1}, {"member": "+0.3×10¹³ electrons/cm²", "r²SCAN+rVV10": -74.5, "rev-vdW-DF2": -112.8, "rev-vdW-DF2 with spin–orbit coupling": -112.6, "LDA": -155.9}, {"member": "+1×10¹³ electrons/cm²", "r²SCAN+rVV10": -39.9, "rev-vdW-DF2": -85.7, "rev-vdW-DF2 with spin–orbit coupling": -85.3, "LDA": -130.1}, {"member": "+3×10¹³ electrons/cm²", "r²SCAN+rVV10": -20.0, "rev-vdW-DF2": -36.3, "rev-vdW-DF2 with spin–orbit coupling": -35.4, "LDA": -74.3}], "agreement": {"margin": 0.5, "all methods": {"on_each_member's_sign": {"agree": 7, "disagree": 0}, "on_each_pair's_order": {"agree": 19, "disagree": 2}}, "rev-vdW-DF2 against r²SCAN+rVV10": {"on_each_member's_sign": {"agree": 7, "disagree": 0}, "on_each_pair's_order": {"agree": 19, "disagree": 2}, "mean_difference": -23.6, "mean_absolute_difference_as_percent_of_the_mean_size": 33.7, "mean_absolute_difference_in_changes_between_members_as_percent_of_their_mean_size": 31.3}, "rev-vdW-DF2 with spin–orbit coupling against r²SCAN+rVV10": {"on_each_member's_sign": {"agree": 7, "disagree": 0}, "on_each_pair's_order": {"agree": 19, "disagree": 2}, "mean_difference": -23.3, "mean_absolute_difference_as_percent_of_the_mean_size": 33.3, "mean_absolute_difference_in_changes_between_members_as_percent_of_their_mean_size": 31.3}, "LDA against r²SCAN+rVV10": {"on_each_member's_sign": {"agree": 7, "disagree": 0}, "on_each_pair's_order": {"agree": 19, "disagree": 2}, "mean_difference": -65.3, "mean_absolute_difference_as_percent_of_the_mean_size": 93.1, "mean_absolute_difference_in_changes_between_members_as_percent_of_their_mean_size": 36.9}}}]}